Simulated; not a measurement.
{"formula": "SrHfSb2", "space_group": "R-3m", "property": "surface energy and work function", "of": {"face": "(1 0 -1 1)", "terminations": ["Sr, with Sb at 0.87 Å beneath it as cut", "Sb, with Hf at 0.96 Å beneath it as cut"]}, "method": {"name": "r²SCAN+rVV10 on a slab", "program": "dft", "known_error": "In our r²SCAN tests, work functions were 0.2 eV too low on average and up to 0.7 (37 faces of 16 crystals), and five elements' mean surface energies within 21% of measurement; compounds' are untested."}, "notes": ["The surface stress is rough: in our test on one face of a metal, it went from 0.8 to 1.9 N/m with the mesh and the thickness.", "The cut breaks 9.2 Sr–Sb (3.28 Å) and 6.2 Hf–Sb (2.94 Å) bonds per nm², for the two new faces together.", "The slab's two sides differ, so its energy and stress are their means, and any pair of numbers is in the order of the terminations.", "The slab is bare and stoichiometric. A learned potential (PET-OMat) chose its cut and starting positions, from which r²SCAN+rVV10 relaxed it, with its middle held. A reconstruction may have been missed, and no other thickness was tried.", "The values leave out spin–orbit coupling."], "caution": "Some of these results are doubtful; see the notes after them.", "structure": {"cell": {"a": 4.268, "c": 22.553}, "sites": [["Sr", "3a", 0, 0, 0], ["Hf", "3b", 0, 0, 0.5], ["Sb", "6c", 0, 0, 0.2375]], "relaxed_in": "r²SCAN+rVV10", "starting_structure": "a calculated one from the Alexandria database", "slab": {"atoms": 32, "thickness_A": 14.6, "surface_cell": {"a": 7.91, "b": 8.54, "gamma": 74.4}}}, "values": {"mean_surface_energy_J_per_m2": 1.05, "work_function_eV": [2.23, 4.82], "mean_tensile_surface_stress_averaged_over_directions_N_per_m": 0.3, "outer_atoms_move_out_from_slab_middle_A": [{"Sr": -0.06}, {"Sb": 0.14}]}, "ground_state": {"method": "r²SCAN+rVV10", "program": "dft", "energy_above_hull_meV_per_atom": 0, "magnetic_order": "none"}, "notes_on_the_results": {"notes": ["Those differ slightly, which adds to the error of any difference between the runs, and can by itself fail a check.", "Relaxing forms new Sb–Sb bonds of 2.88 Å, and doubles the face's cell.", "It moves Sb atoms by up to 1.5 Å, so the values are of a face that has rearranged, and may no longer end as it was cut.", "Another cut of this face gives 0.94 J/m²."]}, "run_times": {"this_property": ["The learned potential PET-OMat, first guess at the structure, which DFT may not use (4 atoms): 7 s on 4 vCPUs (Intel Xeon).", "The learned potential PET-OMat, screening and relaxations of candidate slabs, 3 runs (at most 112 atoms): from 18 s (1 face) to 4.0 min (13 faces) on 16 vCPUs, summing to 4.9 min.", "r²SCAN+rVV10 relaxation in a fixed cell, 4 runs (cell with vacuum): from 33 s (20 atoms, 45 k-points, 4 steps) to 3.5 min (32 atoms, 25 k-points, 7 steps) on 16 vCPUs, summing to 6.8 min.", "r²SCAN+rVV10 single point, 2 runs: 69 s (4 atoms, 1,911 k-points) and 3.2 min (20 atoms, 91 k-points, cell with vacuum) on 4 vCPUs (Intel Xeon).", "r²SCAN+rVV10 single point, 4 runs: from 18 s (8 atoms, 882 k-points) to 2.7 min (32 atoms, 49 k-points, cell with vacuum) on 16 vCPUs, summing to 6.3 min.", "r²SCAN+rVV10 single point (16 atoms, 104 k-points, cell with vacuum): 1.9 min on 16 vCPUs (Intel Xeon).", "Together these used 5.6 vCPU-hours.", "These runs were for 4 cuts of its faces together."]}}